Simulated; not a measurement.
{"formula": "LaS2", "space_group": "Pnma", "property": "point defect", "of": {"defect": "S vacancy", "site": ["S", "4c", 0.3939, 0.25, 0.1432]}, "method": {"name": "DD-RSH-CAM supercell at one k-point, with the atoms held where r²SCAN left them after a search in PBEsol, and corrected for its size", "program": "VASP 6.6.1, with our DFT code for the band gap and the permittivities, and pydefect 0.10.1 for the correction", "known_error": "Seven anion vacancies' levels were 0.2 eV from measured ones on average."}, "caution": "Some of these results are doubtful; see the notes after them.", "structure": {"cell": {"a": 8.185, "b": 16.42, "c": 4.165}, "sites": [["La", "8d", 0.1301, 0.1116, 0.2161], ["S", "4c", 0.0995, 0.25, 0.6591], ["S", "4c", 0.3939, 0.25, 0.1432], ["S", "8d", 0.1255, 0.5672, 0.2378]], "relaxed_in": "r²SCAN", "starting_structure": "a calculated one from the Materials Project"}, "values": {"host_band_gap_eV": 1.42, "stable_charges": [2, 0], "transition_levels": [{"charges": "+2/0", "above_valence_band_eV": 0.55, "below_conduction_band_eV": 0.86}]}, "ground_state": {"method": "r²SCAN", "program": "our DFT code", "energy_above_hull_meV_per_atom": 0, "magnetic_order": "none"}, "notes_on_the_results": {"notes": ["Charges from +2 to −2 were calculated, in a supercell of 96 atoms whose images lie 11.7 Å apart. There, at one mean-value k-point, away from Γ, VASP relaxed ten defect structures with PBEsol, and then, with r²SCAN, the best at each charge that the defect held. A relaxation stops, often at its first step in the second functional, once it is predicted to gain under 4 meV more in the first or 8 meV in the second, and that gain is counted. One that runs out of steps may have up to 50 meV left. The size correction (after Kumagai and Oba) uses a static permittivity of 16.3 to 19.6 by axis. Of three sites it is on the one that is lowest at a charge of 0, by 0.02 and 2.54 eV in PBEsol. Its other charges were started only there, and on another site its levels may differ.", "VASP then ran DD-RSH-CAM on three of the defect's structures and on the perfect cell, with the atoms held. Those are the states that were stable in r²SCAN or might become so, and the hybrid hasn't tested any other charge. The valence-band top is the perfect cell's highest level, moved by r²SCAN's step from its k-point to the true top, and the gap of 1.4 eV is DD-RSH-CAM's by our DFT code. DD-RSH-CAM's share of exact exchange falls from 100% at short range to 13% at long range, which is the inverse of the crystal's electronic permittivity, and is half way between at 0.4 Å.", "As the Fermi level rises through the gap, the defect's charge goes from +2 to 0. (+2/0) lies 0.55 eV above the valence-band top and 0.86 eV below the conduction-band bottom. It takes more than one electron at once (negative U), and there the charge +1 lies 0.30 eV higher. No negative state was found to be stable in the gap.", "Counting from the valence-band top, the study from r²SCAN's energies, in HSE06's gap of 1.3 eV, has (+2/0) at 0.33 eV. That puts (+2/0) 0.97 eV below HSE06's conduction-band bottom.", "At a charge of 0, its nearest S (at first 2.10 Å away) moves about 0.15 Å inwards. At a charge of +2, its nearest S (at first 2.10 Å away) moves about 0.8 Å outwards, and two S have formed a bond of 2.08 Å.", "At a charge of +2, DD-RSH-CAM leaves a force of 0.7 eV/Å, net of any in the perfect cell, on an atom, so that state might gain up to some tenths of an eV by relaxing.", "Much of the conduction-band bottom lies on La, whose 4f levels r²SCAN misplaces, so the defect's levels are less sure than usual.", "The remaining notes are on the crystal's structure and ground state.", "The crystal's relaxation began in space group Pna2_1 with 24 atoms in the primitive cell, and ended within 0.03 Å of the higher symmetry of space group Pnma.", "At its size, the gap in r²SCAN is typically 20 to 40% too narrow, by our tests, and can be under half the real one."]}, "run_times": {"this_property": ["Our DFT code, r²SCAN DFPT permittivity and Born charges with their ground state (24 atoms, 40 k-points, further k-points of its own for the field's response): 85 s on 16 vCPUs (AMD EPYC).", "Our DFT code, RPA@r²SCAN dielectric matrix at one q-point with its ground state (24 atoms, 2 k-points, 2,335 empty bands, 100 eV screening cutoff): 2.1 min on 16 vCPUs (AMD EPYC).", "Our DFT code, DD-RSH-CAM single point (24 atoms, 30 k-points): 2.5 min on 32 vCPUs (AMD EPYC).", "Our DFT code, DD-RSH-CAM's screened stand-in single point with band energies (24 atoms, 30 k-points, bands at 1 k-point): 2.9 min on 32 vCPUs (AMD EPYC).", "Our DFT code, r²SCAN single point (24 atoms, 16 k-points): 20 s on 4 vCPUs (AMD EPYC).", "Our DFT code, HSE06 single point with band energies (24 atoms, 30 k-points, bands at 1 k-point): 3.4 min on 32 vCPUs (AMD EPYC).", "Our DFT code, r²SCAN single point with band energies (24 atoms, 32 k-points, bands at 4 k-points): 36 s on 4 vCPUs (AMD EPYC).", "Our DFT code, r²SCAN DFPT Γ-point phonons, permittivity and Born charges with their ground state (24 atoms, 40 k-points, further k-points of its own for the field's response): 2.6 min on 16 vCPUs (AMD EPYC).", "pydefect, finite-size charge corrections, 11 runs: 2 to 3 s each on 4 vCPUs (AMD EPYC), summing to 28 s.", "Its runs, timed or not, include those on the perfect crystal, and the semilocal search for the defect's structures."]}}